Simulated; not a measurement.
{"series": "dissociative adsorption, as the top layers change (reaction: SiH₂Cl₂(g) → SiHCl₂* + H*; crystal: Si; face: (001)-2×1; cover of the other sites: none; site: the two atoms of one dimer)", "what_changes": "the top layers", "about": "These values are gathered from the members' own records, and the series may have further members that aren't given here. A pair of members is compared in the methods that have both. The methods disagree on it if two put it in opposite orders, each by more than any stated margin, and it's otherwise too close to tell if one is within that margin. Signs are counted likewise. A percentage is null where the mean size is within the margin. Agreement between methods doesn't show that they're right.", "quantities": [{"quantity": "the barrier from the lowest earlier minimum on the surface to the saddle, in eV", "methods_and_checks": ["Plane-wave PAW DFT on slabs in the DFT code, with no zero-point terms. A learned potential proposed the structures, r²SCAN+rVV10 converged them, and any other method is a single point on those. This sort of step missed our check against measurements. Against 3 measured activation energies of hydrides' and HCl's sticking on Si(001) and Ge(001), with zero-point terms added and the lowest of our mechanisms for each, r²SCAN+rVV10 was off by 0.33 eV on average (98% of their mean size), and too low in each. On the same structures the error was 0.26 eV (77%) in HSE06-D3(BJ), 0.21 eV (62%) in rev-vdW-DF2, 0.19 eV (57%) in RPBE. An apparent activation energy of sticking is only a rough measure of the saddle's energy from the gas. RPBE has no dispersion term, so can put a state that dispersion binds, as it does a large adsorbed molecule, far too high. The methods' agreement is therefore also counted without it."], "members": [{"member": "the crystal's own, at the two atoms of one dimer (bare Si and bare Si)", "note": "Its own record lists a doubt.", "r²SCAN+rVV10": 0.24, "HSE06-D3(BJ)": 0.3, "rev-vdW-DF2": 0.32, "RPBE": 0.08}, {"member": "with its top layer of Ge, at the two atoms of one dimer (bare Ge and bare Ge)", "r²SCAN+rVV10": 0.58, "HSE06-D3(BJ)": 0.64, "rev-vdW-DF2": 0.64, "RPBE": 0.65}, {"member": "with its top three layers of Ge, at the two atoms of one dimer (bare Ge and bare Ge)", "r²SCAN+rVV10": 0.58, "HSE06-D3(BJ)": 0.62, "rev-vdW-DF2": 0.7, "RPBE": 0.73}, {"member": "with its top two layers of Ge, at the two atoms of one dimer (bare Ge and bare Ge)", "r²SCAN+rVV10": 0.61, "HSE06-D3(BJ)": 0.68, "rev-vdW-DF2": 0.73, "RPBE": 0.69}], "agreement": {"margin": 0.03, "all methods but RPBE": {"on_each_member's_sign": {"agree": 4, "disagree": 0}, "on_each_pair's_order": {"agree": 3, "disagree": 0, "too_close_to_tell": 3}}, "all methods": {"on_each_member's_sign": {"agree": 4, "disagree": 0}, "on_each_pair's_order": {"agree": 3, "disagree": 1, "too_close_to_tell": 2}}, "HSE06-D3(BJ) against r²SCAN+rVV10": {"on_each_member's_sign": {"agree": 4, "disagree": 0}, "on_each_pair's_order": {"agree": 3, "disagree": 0, "too_close_to_tell": 3}, "mean_difference": 0.0575, "mean_absolute_difference_as_percent_of_the_mean_size": 11.4, "mean_absolute_difference_in_changes_between_members_as_percent_of_their_mean_size": 8.1}, "rev-vdW-DF2 against r²SCAN+rVV10": {"on_each_member's_sign": {"agree": 4, "disagree": 0}, "on_each_pair's_order": {"agree": 3, "disagree": 0, "too_close_to_tell": 3}, "mean_difference": 0.095, "mean_absolute_difference_as_percent_of_the_mean_size": 18.9, "mean_absolute_difference_in_changes_between_members_as_percent_of_their_mean_size": 19.8}, "RPBE against r²SCAN+rVV10": {"on_each_member's_sign": {"agree": 4, "disagree": 0}, "on_each_pair's_order": {"agree": 3, "disagree": 0, "too_close_to_tell": 3}, "mean_difference": 0.035, "mean_absolute_difference_as_percent_of_the_mean_size": 22.9, "mean_absolute_difference_in_changes_between_members_as_percent_of_their_mean_size": 84.7}}}, {"quantity": "the largest rise on the whole way from the reactants to the products, any desorption included, in eV", "methods_and_checks": ["Plane-wave PAW DFT on slabs in the DFT code, with no zero-point terms. A learned potential proposed the structures, r²SCAN+rVV10 converged them, and any other method is a single point on those. This sort of step missed our check against measurements. Against 3 measured activation energies of hydrides' and HCl's sticking on Si(001) and Ge(001), with zero-point terms added and the lowest of our mechanisms for each, r²SCAN+rVV10 was off by 0.33 eV on average (98% of their mean size), and too low in each. On the same structures the error was 0.26 eV (77%) in HSE06-D3(BJ), 0.21 eV (62%) in rev-vdW-DF2, 0.19 eV (57%) in RPBE. An apparent activation energy of sticking is only a rough measure of the saddle's energy from the gas. RPBE has no dispersion term, so can put a state that dispersion binds, as it does a large adsorbed molecule, far too high. The methods' agreement is therefore also counted without it."], "members": [{"member": "the crystal's own, at the two atoms of one dimer (bare Si and bare Si)", "note": "Its own record lists a doubt.", "r²SCAN+rVV10": 0.24, "HSE06-D3(BJ)": 0.3, "rev-vdW-DF2": 0.32, "RPBE": 0.35}, {"member": "with its top layer of Ge, at the two atoms of one dimer (bare Ge and bare Ge)", "r²SCAN+rVV10": 0.58, "HSE06-D3(BJ)": 0.64, "rev-vdW-DF2": 0.64, "RPBE": 0.8}, {"member": "with its top three layers of Ge, at the two atoms of one dimer (bare Ge and bare Ge)", "r²SCAN+rVV10": 0.58, "HSE06-D3(BJ)": 0.62, "rev-vdW-DF2": 0.7, "RPBE": 0.89}, {"member": "with its top two layers of Ge, at the two atoms of one dimer (bare Ge and bare Ge)", "r²SCAN+rVV10": 0.61, "HSE06-D3(BJ)": 0.68, "rev-vdW-DF2": 0.73, "RPBE": 0.87}], "agreement": {"margin": 0.03, "all methods but RPBE": {"on_each_member's_sign": {"agree": 4, "disagree": 0}, "on_each_pair's_order": {"agree": 3, "disagree": 0, "too_close_to_tell": 3}}, "all methods": {"on_each_member's_sign": {"agree": 4, "disagree": 0}, "on_each_pair's_order": {"agree": 3, "disagree": 0, "too_close_to_tell": 3}}, "HSE06-D3(BJ) against r²SCAN+rVV10": {"on_each_member's_sign": {"agree": 4, "disagree": 0}, "on_each_pair's_order": {"agree": 3, "disagree": 0, "too_close_to_tell": 3}, "mean_difference": 0.0575, "mean_absolute_difference_as_percent_of_the_mean_size": 11.4, "mean_absolute_difference_in_changes_between_members_as_percent_of_their_mean_size": 8.1}, "rev-vdW-DF2 against r²SCAN+rVV10": {"on_each_member's_sign": {"agree": 4, "disagree": 0}, "on_each_pair's_order": {"agree": 3, "disagree": 0, "too_close_to_tell": 3}, "mean_difference": 0.095, "mean_absolute_difference_as_percent_of_the_mean_size": 18.9, "mean_absolute_difference_in_changes_between_members_as_percent_of_their_mean_size": 19.8}, "RPBE against r²SCAN+rVV10": {"on_each_member's_sign": {"agree": 4, "disagree": 0}, "on_each_pair's_order": {"agree": 3, "disagree": 0, "too_close_to_tell": 3}, "mean_difference": 0.225, "mean_absolute_difference_as_percent_of_the_mean_size": 44.8, "mean_absolute_difference_in_changes_between_members_as_percent_of_their_mean_size": 57.7}}}, {"quantity": "the saddle's energy from the gas, in eV", "methods_and_checks": ["Plane-wave PAW DFT on slabs in the DFT code, with no zero-point terms. A learned potential proposed the structures, r²SCAN+rVV10 converged them, and any other method is a single point on those. This sort of step missed our check against measurements. Against 3 measured activation energies of hydrides' and HCl's sticking on Si(001) and Ge(001), with zero-point terms added and the lowest of our mechanisms for each, r²SCAN+rVV10 was off by 0.33 eV on average (98% of their mean size), and too low in each. On the same structures the error was 0.26 eV (77%) in HSE06-D3(BJ), 0.21 eV (62%) in rev-vdW-DF2, 0.19 eV (57%) in RPBE. An apparent activation energy of sticking is only a rough measure of the saddle's energy from the gas. RPBE has no dispersion term, so can put a state that dispersion binds, as it does a large adsorbed molecule, far too high. The methods' agreement is therefore also counted without it."], "members": [{"member": "the crystal's own, at the two atoms of one dimer (bare Si and bare Si)", "note": "Its own record lists a doubt.", "r²SCAN+rVV10": -0.25, "HSE06-D3(BJ)": -0.39, "rev-vdW-DF2": -0.17, "RPBE": 0.35}, {"member": "with its top layer of Ge, at the two atoms of one dimer (bare Ge and bare Ge)", "r²SCAN+rVV10": 0.1, "HSE06-D3(BJ)": 0.02, "rev-vdW-DF2": 0.2, "RPBE": 0.8}, {"member": "with its top three layers of Ge, at the two atoms of one dimer (bare Ge and bare Ge)", "r²SCAN+rVV10": 0.15, "HSE06-D3(BJ)": 0.07, "rev-vdW-DF2": 0.33, "RPBE": 0.89}, {"member": "with its top two layers of Ge, at the two atoms of one dimer (bare Ge and bare Ge)", "r²SCAN+rVV10": 0.14, "HSE06-D3(BJ)": 0.06, "rev-vdW-DF2": 0.31, "RPBE": 0.87}], "agreement": {"margin": 0.03, "all methods but RPBE": {"on_each_member's_sign": {"agree": 3, "disagree": 0, "too_close_to_tell": 1}, "on_each_pair's_order": {"agree": 5, "disagree": 0, "too_close_to_tell": 1}}, "all methods": {"on_each_member's_sign": {"agree": 2, "disagree": 1, "too_close_to_tell": 1}, "on_each_pair's_order": {"agree": 5, "disagree": 0, "too_close_to_tell": 1}}, "HSE06-D3(BJ) against r²SCAN+rVV10": {"on_each_member's_sign": {"agree": 3, "disagree": 0, "too_close_to_tell": 1}, "on_each_pair's_order": {"agree": 5, "disagree": 0, "too_close_to_tell": 1}, "mean_difference": -0.095, "mean_absolute_difference_as_percent_of_the_mean_size": 59.4, "mean_absolute_difference_in_changes_between_members_as_percent_of_their_mean_size": 14.5}, "rev-vdW-DF2 against r²SCAN+rVV10": {"on_each_member's_sign": {"agree": 4, "disagree": 0}, "on_each_pair's_order": {"agree": 5, "disagree": 0, "too_close_to_tell": 1}, "mean_difference": 0.133, "mean_absolute_difference_as_percent_of_the_mean_size": 82.8, "mean_absolute_difference_in_changes_between_members_as_percent_of_their_mean_size": 29.8}, "RPBE against r²SCAN+rVV10": {"on_each_member's_sign": {"agree": 3, "disagree": 1}, "on_each_pair's_order": {"agree": 5, "disagree": 0, "too_close_to_tell": 1}, "mean_difference": 0.693, "mean_absolute_difference_as_percent_of_the_mean_size": 432.8, "mean_absolute_difference_in_changes_between_members_as_percent_of_their_mean_size": 36.3}}}, {"quantity": "the adsorption energy, in eV", "methods_and_checks": ["Plane-wave PAW DFT on slabs in the DFT code, with no zero-point terms. A learned potential proposed the structures, r²SCAN+rVV10 converged them, and any other method is a single point on those. This sort of step missed our check against measurements. Against 3 measured activation energies of hydrides' and HCl's sticking on Si(001) and Ge(001), with zero-point terms added and the lowest of our mechanisms for each, r²SCAN+rVV10 was off by 0.33 eV on average (98% of their mean size), and too low in each. On the same structures the error was 0.26 eV (77%) in HSE06-D3(BJ), 0.21 eV (62%) in rev-vdW-DF2, 0.19 eV (57%) in RPBE. An apparent activation energy of sticking is only a rough measure of the saddle's energy from the gas. RPBE has no dispersion term, so can put a state that dispersion binds, as it does a large adsorbed molecule, far too high. The methods' agreement is therefore also counted without it."], "members": [{"member": "the crystal's own, at the two atoms of one dimer (bare Si and bare Si)", "note": "Its own record lists a doubt.", "r²SCAN+rVV10": -0.49, "HSE06-D3(BJ)": -0.68, "rev-vdW-DF2": -0.49, "RPBE": 0.27}, {"member": "with its top layer of Ge, at the two atoms of one dimer (bare Ge and bare Ge)", "r²SCAN+rVV10": -0.47, "HSE06-D3(BJ)": -0.62, "rev-vdW-DF2": -0.44, "RPBE": 0.16}, {"member": "with its top three layers of Ge, at the two atoms of one dimer (bare Ge and bare Ge)", "r²SCAN+rVV10": -0.43, "HSE06-D3(BJ)": -0.55, "rev-vdW-DF2": -0.37, "RPBE": 0.16}, {"member": "with its top two layers of Ge, at the two atoms of one dimer (bare Ge and bare Ge)", "r²SCAN+rVV10": -0.47, "HSE06-D3(BJ)": -0.61, "rev-vdW-DF2": -0.42, "RPBE": 0.18}], "agreement": {"margin": 0.03, "all methods but RPBE": {"on_each_member's_sign": {"agree": 4, "disagree": 0}, "on_each_pair's_order": {"agree": 3, "disagree": 0, "too_close_to_tell": 3}}, "all methods": {"on_each_member's_sign": {"agree": 0, "disagree": 4}, "on_each_pair's_order": {"agree": 0, "disagree": 3, "too_close_to_tell": 3}}, "HSE06-D3(BJ) against r²SCAN+rVV10": {"on_each_member's_sign": {"agree": 4, "disagree": 0}, "on_each_pair's_order": {"agree": 3, "disagree": 0, "too_close_to_tell": 3}, "mean_difference": -0.15, "mean_absolute_difference_as_percent_of_the_mean_size": 32.3, "mean_absolute_difference_in_changes_between_members_as_percent_of_their_mean_size": null}, "rev-vdW-DF2 against r²SCAN+rVV10": {"on_each_member's_sign": {"agree": 4, "disagree": 0}, "on_each_pair's_order": {"agree": 3, "disagree": 0, "too_close_to_tell": 3}, "mean_difference": 0.035, "mean_absolute_difference_as_percent_of_the_mean_size": 7.5, "mean_absolute_difference_in_changes_between_members_as_percent_of_their_mean_size": null}, "RPBE against r²SCAN+rVV10": {"on_each_member's_sign": {"agree": 0, "disagree": 4}, "on_each_pair's_order": {"agree": 0, "disagree": 1, "too_close_to_tell": 5}, "mean_difference": 0.657, "mean_absolute_difference_as_percent_of_the_mean_size": 141.4, "mean_absolute_difference_in_changes_between_members_as_percent_of_their_mean_size": null}}}, {"quantity": "the reaction energy, in eV", "methods_and_checks": ["Plane-wave PAW DFT on slabs in the DFT code, with no zero-point terms. A learned potential proposed the structures, r²SCAN+rVV10 converged them, and any other method is a single point on those. This sort of step missed our check against measurements. Against 3 measured activation energies of hydrides' and HCl's sticking on Si(001) and Ge(001), with zero-point terms added and the lowest of our mechanisms for each, r²SCAN+rVV10 was off by 0.33 eV on average (98% of their mean size), and too low in each. On the same structures the error was 0.26 eV (77%) in HSE06-D3(BJ), 0.21 eV (62%) in rev-vdW-DF2, 0.19 eV (57%) in RPBE. An apparent activation energy of sticking is only a rough measure of the saddle's energy from the gas. RPBE has no dispersion term, so can put a state that dispersion binds, as it does a large adsorbed molecule, far too high. The methods' agreement is therefore also counted without it."], "members": [{"member": "the crystal's own, at the two atoms of one dimer (bare Si and bare Si)", "note": "Its own record lists a doubt. In RPBE another of its products lies lower.", "r²SCAN+rVV10": -2.47, "HSE06-D3(BJ)": -2.61, "rev-vdW-DF2": -2.27, "RPBE": -1.6}, {"member": "with its top layer of Ge, at the two atoms of one dimer (bare Ge and bare Ge)", "r²SCAN+rVV10": -1.8, "HSE06-D3(BJ)": -1.97, "rev-vdW-DF2": -1.51, "RPBE": -0.78}, {"member": "with its top three layers of Ge, at the two atoms of one dimer (bare Ge and bare Ge)", "note": "In RPBE another of its products lies lower.", "r²SCAN+rVV10": -1.76, "HSE06-D3(BJ)": -1.92, "rev-vdW-DF2": -1.39, "RPBE": -0.7}, {"member": "with its top two layers of Ge, at the two atoms of one dimer (bare Ge and bare Ge)", "note": "In RPBE another of its products lies lower.", "r²SCAN+rVV10": -1.77, "HSE06-D3(BJ)": -1.92, "rev-vdW-DF2": -1.42, "RPBE": -0.72}], "agreement": {"margin": 0.03, "all methods but RPBE": {"on_each_member's_sign": {"agree": 4, "disagree": 0}, "on_each_pair's_order": {"agree": 4, "disagree": 0, "too_close_to_tell": 2}}, "all methods": {"on_each_member's_sign": {"agree": 4, "disagree": 0}, "on_each_pair's_order": {"agree": 4, "disagree": 0, "too_close_to_tell": 2}}, "HSE06-D3(BJ) against r²SCAN+rVV10": {"on_each_member's_sign": {"agree": 4, "disagree": 0}, "on_each_pair's_order": {"agree": 4, "disagree": 0, "too_close_to_tell": 2}, "mean_difference": -0.155, "mean_absolute_difference_as_percent_of_the_mean_size": 7.9, "mean_absolute_difference_in_changes_between_members_as_percent_of_their_mean_size": 4.6}, "rev-vdW-DF2 against r²SCAN+rVV10": {"on_each_member's_sign": {"agree": 4, "disagree": 0}, "on_each_pair's_order": {"agree": 4, "disagree": 0, "too_close_to_tell": 2}, "mean_difference": 0.303, "mean_absolute_difference_as_percent_of_the_mean_size": 15.5, "mean_absolute_difference_in_changes_between_members_as_percent_of_their_mean_size": 26.4}, "RPBE against r²SCAN+rVV10": {"on_each_member's_sign": {"agree": 4, "disagree": 0}, "on_each_pair's_order": {"agree": 4, "disagree": 0, "too_close_to_tell": 2}, "mean_difference": 1.0, "mean_absolute_difference_as_percent_of_the_mean_size": 51.3, "mean_absolute_difference_in_changes_between_members_as_percent_of_their_mean_size": 27.8}}}]}